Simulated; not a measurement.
{"formula": "SrHgO2", "space_group": "R-3m", "property": "infrared spectrum", "method": {"name": "r²SCAN, from the harmonic vibrations at Γ and the Born charges", "program": "dft", "known_error": "In our tests of r²SCAN on 200 measured infrared and Raman lines of 41 crystals, half of the frequencies were within 1.6% and nine in ten within 7%, soft ones worst, but no intensity was compared with a measurement."}, "notes": ["By symmetry, the optical modes are A1g + Eg, seen in Raman spectra alone; and 2A2u + 2Eu, seen in infrared spectra alone.", "Only a few kinds of bond are examined in naming a mode's motion, so it may also stretch others.", "The lines are at their harmonic, transverse frequencies. Stability away from Γ wasn't calculated. Intensities are areas, averaged over directions and for a mole of the formula as it's written. A relative one has the largest as 100, and is null where symmetry forbids the line. Brackets give the direction of the field that is absorbed. Only the main shares of the kinetic energy are given.", "The values leave out spin–orbit coupling.", "The remaining notes are on the crystal's structure and ground state.", "A measured crystal that otherwise matches it is reported with a distortion to a lower symmetry, which the calculated one lacks.", "The gap in r²SCAN is typically 20 to 30% too narrow, by our tests."], "values": {"infrared_active_lines": 4, "strongest_line_cm-1": 612, "its_intensity_km_per_mol": 961, "total_intensity_km_per_mol": 1671, "highest_polar_longitudinal_frequency_cm-1": 721, "lines": [{"frequency_cm-1": 94, "symmetry": "Eu (⊥ c)", "relative_intensity": 2, "raman_active": false, "kinetic_energy": "Sr 60%, Hg 36%"}, {"frequency_cm-1": 173, "symmetry": "A2u (∥ c)", "relative_intensity": 11, "raman_active": false, "kinetic_energy": "Sr 73%, Hg 24%"}, {"frequency_cm-1": 232, "symmetry": "Eg", "relative_intensity": null, "raman_active": true, "kinetic_energy": "O 100%", "motion": "turns HgO₂ groups"}, {"frequency_cm-1": 272, "symmetry": "Eu (⊥ c)", "relative_intensity": 61, "raman_active": false, "kinetic_energy": "O 86%", "motion": "bends HgO₂ groups"}, {"frequency_cm-1": 612, "symmetry": "A2u (∥ c)", "relative_intensity": 100, "raman_active": false, "kinetic_energy": "O 87%", "motion": "stretches Hg–O antisymmetrically"}, {"frequency_cm-1": 656, "symmetry": "A1g", "relative_intensity": null, "raman_active": true, "kinetic_energy": "O 100%", "motion": "stretches Hg–O symmetrically"}]}, "structure": {"cell": {"a": 3.834, "c": 19.059}, "sites": [["Sr", "3a", 0, 0, 0], ["Hg", "3b", 0, 0, 0.5], ["O", "6c", 0, 0, 0.3969]], "relaxed_in": "r²SCAN", "starting_structure": "a measured one from the Crystallography Open Database"}, "ground_state": {"method": "r²SCAN", "program": "dft", "energy_above_hull_meV_per_atom": 0, "magnetic_order": "none"}, "notes_on_the_results": {"notes": ["The Born charges, as means over directions and each element's atoms, are 2.59 for Sr, 1.11 for Hg and −1.85 for O. A line's dipole needn't follow from the mean Born charges, since their principal values run from 0.27 to 2.78 for Hg and from −2.78 to −1.38 for O.", "The remaining notes are on the crystal's structure and ground state.", "The crystal's relaxation began in space group P3_221 with 12 atoms in the primitive cell, and ended within 0.03 Å of the higher symmetry of space group R-3m."]}, "run_times": {"this_property": ["r²SCAN DFPT Γ-point phonons, permittivity and Born charges with their ground state (4 atoms, 108 k-points, further k-points of its own for the field's response): 31 s on 4 vCPUs (Intel Xeon)."]}}